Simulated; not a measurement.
{"formula": "Ca2AgAl6", "space_group": "C2/m", "property": "relaxed structure and formation energy", "method": {"name": "r²SCAN", "program": "dft", "known_error": "On alloys and other crystals with few anions or none in our tests, it missed measured formation enthalpies by 0.05 eV per atom and volumes by 1.5% on average. Its competing phases and elements may have used any of our builds. Put on one zero, their energies agreed within 0.13 meV per atom in nine of ten, but about one magnetic run in fifty ended in another state."}, "notes": ["A learned potential took the relaxation's first steps, and DFT finished it. No distortion of lower symmetry was looked for, except any that an order of spins or orbitals brings, so the crystal may be unstable against one.", "The hull is built from a list of measured and predicted phases of these elements, in the same method. Most of those were relaxed by a learned potential and then loosely by DFT, which in a few left the potential's cell as it was.", "In our tests the cohesive energies of 22 transition metals missed by 0.4 eV per atom on average, and a compound carries its elements' errors in proportion.", "The states at the Fermi level are averaged over about 0.1 eV.", "A label such as Al1 counts that element's sites, in the structure's order.", "The formation energy is relative to fcc Ca, fcc Ag and fcc Al.", "Our list of phases has no other structure of this formula, so none was compared."], "values": {"formation_energy_eV_per_atom": -0.24, "energy_above_hull_meV_per_atom": 60, "cohesive_energy_eV_per_atom": 3.42, "band_gap_eV": 0.0, "states_at_fermi_level_per_eV_per_atom": 0.33, "unenhanced_sommerfeld_coefficient_mJ_per_K2_per_mol_of_atoms": 0.79, "density_g_per_cm3": 3.19, "volume_Å3_per_atom": 20.22, "magnetic_order": "none", "dimensions_of_bonding": 3, "is_polar": false, "nearest_neighbours_Å": {"Ag–Al": 2.62, "Al–Al": 2.68, "Ca–Al": 3.14}, "neighbours": {"Ca": "11 Al at 3.14 to 3.57 Å, 3 Ag (1 at 3.41 and 2 at 3.50 Å) and 3 Ca (2 at 3.74 and 1 at 3.77 Å)", "Ag": "6 Al (2 at 2.62 and 4 at 2.76 Å) and 6 Ca (2 at 3.41 and 4 at 3.50 Å) [icosahedron]", "Al1": "1 Ag at 2.62 Å, 7 Al at 2.68 to 2.96 Å and 3 Ca (2 at 3.17 and 1 at 3.26 Å)", "Al2": "6 Al at 2.68 to 3.16 Å, 1 Ag at 2.76 Å and 4 Ca at 3.14 to 3.57 Å"}, "lowest_mixture_of_other_formulas": [{"formula": "Ca2AgAl7", "space_group": "P4mm", "share_of_atoms": 0.667, "formation_energy_eV_per_atom": -0.278, "structure_is_by_analogy": true}, {"formula": "Ca3Ag2Al7", "space_group": "R-3m", "share_of_atoms": 0.267, "formation_energy_eV_per_atom": -0.338, "structure_is_from": "the Materials Project"}, {"formula": "CaAl2", "space_group": "Fd-3m", "share_of_atoms": 0.067, "formation_energy_eV_per_atom": -0.363, "structure_is_from": "the Materials Project"}], "energy_above_that_mixture_meV_per_atom": 60}, "structure": {"cell": {"a": 10.024, "b": 5.884, "c": 6.357, "beta": 103.92}, "sites": [["Ca", "4i", 0.3509, 0, 0.1334], ["Ag", "2a", 0, 0, 0], ["Al", "4i", 0.1188, 0, 0.6761], ["Al", "8j", 0.1338, 0.2687, 0.3421]], "relaxed_in": "r²SCAN", "before_relaxation": {"source": "a calculated one from the Alexandria database", "space_group": "C2/m", "cell": {"a": 10.062, "b": 5.941, "c": 6.359, "beta": 103.66}, "sites": [["Ca", "4i", 0.3502, 0, 0.1338], ["Ag", "2a", 0, 0, 0], ["Al", "4i", 0.1206, 0, 0.6764], ["Al", "8j", 0.1326, 0.2706, 0.3444]]}}, "notes_on_the_results": {"notes": ["No moments survive from a start with parallel spins."]}, "run_times": {"relaxation_and_ground_state": ["The learned potential PET-MAD, first guess at the structure, which DFT may not use (9 atoms): 15 s on 4 vCPUs (AMD EPYC).", "r²SCAN single point, 2 runs (9 atoms): 7 s (180 k-points, light settings) and 10 s (48 k-points, spin-polarised) on 4 vCPUs (AMD EPYC).", "r²SCAN single point, 2 runs (9 atoms): 6 s (180 k-points, spin-polarised, light settings) and 8 s (540 k-points) on 16 vCPUs (AMD EPYC).", "r²SCAN relaxation, 2 runs (9 atoms, 5 steps): 9 s (245 k-points) and 12 s (540 k-points) on 16 vCPUs (AMD EPYC).", "r²SCAN single point with band energies (9 atoms, 240 k-points, bands at 375 k-points): 9 s on 16 vCPUs (AMD EPYC).", "Together these used 14 vCPU-minutes."]}}